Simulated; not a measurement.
{"material": "amorphous In₁₅Se₆₆S₁₉", "nominal_atomic_percent": {"In": 15.0, "S": 19.0, "Se": 66.0}, "how_its_cells_were_made": "A learned potential (a NEP) cooled 6 melts of about 100 atoms (starting temperature 1200 K) at 0.7 K/ps, under 0.3 GPa, and another, PET-MAD, annealed them. VASP, in r²SCAN+rVV10 without spin, then relaxed each glass's atoms and volume at 0 K. The melts were cooled under a load, which was chosen to bring six trial glasses near their measured densities. So fast a quench leaves more disorder than a real glass has, and the composition may really crystallise or unmix.", "remarks": ["Some of these results are doubtful; see the notes after them."], "cell": "Number 2 of 5. One cell's values scatter about the glass's.", "atoms_in_the_cell": {"In": 16, "S": 19, "Se": 67}, "structure": {"method": "A learned potential's quench, last relaxed in r²SCAN+rVV10 by our DFT code.", "cubic_cell_side_angstrom": 14.335, "positions_angstrom": {"In": [[3.77, 1.46, 4.17], [11.73, 4.95, 12.8], [7.83, 14.18, 12.14], [2.74, 4.98, 14.18], [1.55, 10.67, 1.04], [5.76, 4.93, 2.71], [13.26, 14.07, 1.87], [11.44, 12.05, 13.26], [11.82, 1.25, 13.16], [5.63, 1.82, 0.06], [2.39, 0.57, 1.2], [8.86, 2.63, 1.13], [13.67, 7.55, 1.17], [0.43, 13.26, 12.57], [14.17, 7.99, 12.13], [2.31, 4.65, 3.6]], "S": [[5.83, 12.65, 11.9], [7.82, 0.51, 0.34], [14.29, 3.02, 6.85], [5.42, 13.08, 9.93], [5.7, 9.31, 4.58], [12.07, 7.31, 13.46], [11.07, 13.74, 0.76], [7.35, 5.48, 5.99], [8.68, 8.08, 0.61], [3.27, 2.53, 14.08], [3.6, 6.06, 1.94], [9.72, 4.95, 11.28], [12.07, 6.63, 5.03], [8.44, 14.13, 9.48], [4.62, 3.75, 4.55], [1.33, 8.14, 14.14], [9.55, 1.8, 11.9], [8.06, 11.59, 0.67], [2.9, 13.33, 13.46]], "Se": [[8.99, 2.55, 3.77], [8.89, 10.99, 4.01], [13.98, 5.22, 2.19], [12.83, 12.21, 7.37], [14.29, 8.72, 3.77], [1.11, 12.9, 2.59], [9.6, 10.87, 6.31], [13.87, 11.0, 13.69], [10.04, 11.25, 10.03], [11.28, 3.29, 0.5], [5.72, 1.56, 11.68], [2.13, 11.73, 6.65], [1.62, 4.39, 7.26], [4.55, 11.17, 9.16], [12.58, 1.33, 3.86], [8.39, 8.05, 11.1], [12.4, 4.0, 7.54], [10.05, 0.11, 6.37], [0.87, 8.42, 8.13], [12.86, 3.21, 11.08], [0.18, 4.42, 0.04], [11.65, 9.52, 1.56], [0.91, 3.26, 10.95], [7.57, 6.33, 3.95], [1.91, 1.06, 11.18], [9.56, 8.57, 6.74], [4.4, 4.87, 10.58], [7.97, 9.81, 9.78], [3.26, 0.57, 6.5], [8.83, 3.21, 8.33], [11.25, 4.64, 5.6], [10.35, 0.61, 3.88], [9.95, 6.6, 9.88], [13.23, 9.51, 10.18], [6.86, 0.97, 6.06], [6.79, 2.34, 8.08], [3.73, 11.45, 14.27], [1.63, 14.13, 9.2], [12.6, 10.44, 3.51], [9.97, 1.27, 9.75], [6.48, 9.45, 6.7], [5.39, 7.84, 8.06], [1.39, 2.2, 3.27], [8.86, 11.63, 12.88], [4.84, 0.16, 2.23], [5.0, 11.24, 3.98], [7.19, 12.48, 3.74], [11.84, 7.94, 6.79], [0.07, 12.2, 5.59], [9.98, 7.92, 2.36], [5.3, 5.98, 6.61], [14.3, 1.02, 14.18], [0.92, 12.02, 10.05], [6.38, 3.77, 11.1], [2.16, 7.49, 9.99], [2.91, 10.87, 10.78], [5.3, 13.72, 6.72], [12.34, 13.67, 11.36], [2.1, 9.42, 3.27], [12.16, 0.12, 7.28], [6.85, 4.18, 0.47], [0.34, 6.05, 10.45], [7.09, 9.63, 0.83], [3.96, 6.36, 12.36], [11.22, 9.82, 11.44], [2.34, 9.38, 6.59], [1.51, 6.05, 5.61]]}}, "density": {"method": "The volume that VASP's r²SCAN+rVV10 gave after the learned potential's quench.", "known_error": "It was about 4% under the measured density in 32 chalcogenide glasses and films.", "g_per_cm3": 4.36}, "thermal_conductivity": {"method": "Calculated by the harmonic theory of Allen and Feldman, in r²SCAN+rVV10 without spin, by our plane-wave PAW DFT code. That relaxed the cell's atoms again at its volume, to 0.003 eV/Å, and found its force constants by perturbation theory, at 300 eV and Γ. They were interpolated to 4×4×4 wavevectors, with the long-ranged forces of the Born charges. A mode's diffusivity sums its couplings to the others by the heat flux, and we gave that sum's delta function a Gaussian's standard deviation of 0.38 meV, which is four spacings of the lower half of the modes. The modes have Bose–Einstein statistics, and the structure is frozen at every temperature. Anharmonicity, the long free paths of sound waves, any electrons' heat and a film's interfaces are left out.", "known_error": "It usually reads low, and it failed its check on changes. For about 35 chalcogenide glasses and films at room temperature, it gave a median of about 0.75 of the measured value, and 0.6 to 1.15 for eight in ten. Most bulk selenides read about 0.7, as did Ge₂Sb₂Te₅, the best-measured film, while one laboratory's films and two Te-rich glasses mostly read high. It followed the changes among bulk Ge–Ga–Se glasses, but among like tellurides it did worse than assuming none. Other temperatures are unchecked, and many such glasses soften or crystallise below 600 K.", "at_300_k_w_per_m_k": 0.14, "along_x_y_and_z_at_300_k_w_per_m_k": [0.143, 0.146, 0.132], "by_temperature_w_per_m_k": {"100 K": 0.128, "150 K": 0.135, "200 K": 0.138, "250 K": 0.14, "300 K": 0.14, "400 K": 0.141, "500 K": 0.142, "600 K": 0.142}}, "dielectric_response": {"method": "Perturbation theory in r²SCAN+rVV10 by our DFT code, on one shifted k-point, with the ions' part from the harmonic modes at Γ. One soft mode can dominate that part in a cell.", "known_error": "These weren't checked against measurements, and defect levels in a quenched cell's gap can inflate them. In 99 chalcogenide cells the electronic constant was a median 6% above that of a method in VASP, and the static one 9%. In this cell, the program warned that the k-points may be too few for this response.", "electronic_dielectric_constant": 7.71, "static_dielectric_constant": 11.9, "mean_born_charges_e": {"In": 3.06, "S": -1.14, "Se": -0.41}}, "notes_on_the_results": {"remarks": ["1 of the 6 melts ended with crystallites or stacked layers, and is left out."]}, "run_times": ["r²SCAN+rVV10 relaxation, perturbation theory with a field and Allen–Feldman sums in our DFT code (102 atoms): 1,102 s on 16 vCPUs (AMD EPYC)."]}